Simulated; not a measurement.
{"formula": "BaAuP", "space_group": "Cmcm", "property": "plasma frequency and Fermi velocity", "method": {"name": "r²SCAN+rVV10", "program": "The DFT code and BoltzTraP2 26.3.1", "known_error": "In our tests on 28 metals, its plasma frequencies missed the measured ones by 13% in the median and were mostly too high, most of all in the magnets Fe and FeSn, at 1.7 and 2.6 times the measured."}, "caution": "Some of these results are doubtful; see the notes after them.", "structure": {"cell": {"a": 6.374, "b": 7.965, "c": 6.435}, "sites": [["Ba", "4c", 0, 0.3586, 0.25], ["Au", "4a", 0, 0, 0], ["P", "4c", 0, 0.7774, 0.25]], "relaxed_in": "r²SCAN+rVV10", "starting_structure": "a calculated one from the Alexandria database"}, "values": {"plasma_frequency_eV": null, "rms_fermi_velocity_1e5_m_per_s": null, "resistivity_times_mean_free_path_1e-16_ohm_m2": null}, "ground_state": {"method": "r²SCAN+rVV10", "program": "dft", "energy_above_hull_meV_per_atom": 49, "magnetic_order": "none"}, "notes_on_the_results": {"notes": ["BoltzTraP2 interpolated the bands from 11025 irreducible k-points. The sums over the Fermi surface are at 300 K, without spin–orbit coupling. The plasma frequency is Drude's, unscreened. All electrons are taken to have one mean free path λ, which isn't calculated. Correlations that make electrons heavier are left out. The figures below failed a check, so they are only a guide, and aren't given as values.", "The plasma frequency is 0.51 eV along c, 0.16 along a and 0.12 along b, with a root mean square of 0.31. The root-mean-square velocity is 4.39 × 10⁵ m/s. On their own k-mesh, these sums have 0.005 states per eV and atom at the Fermi level.", "The resistivity times λ is 1100 × 10⁻¹⁶ Ω m² along c, 5800 along a and 7700 along b, with a harmonic mean of 2500. A product of over 999 isn't given as a value, since it is only rough, and the k-mesh's noise can make it far too low.", "With under 0.02 states per eV and atom at the Fermi level the sums are unsure, since the k-meshes may miss or misjudge such small pockets of carriers. The valence and conduction bands overlap by next to nothing, if at all, so the number of carriers depends strongly on the temperature.", "These figures aren't settled: between the two densest k-meshes that were used, the lowest, the middle and the highest plasma frequency differ by 0.01, 0.03 and 0.06 eV, and their root mean square by 8%.", "A plasma frequency under 0.2 eV may be mostly the k-mesh's noise.", "The remaining notes are on the crystal's structure and ground state.", "The crystal's relaxation began in space group Cmc2_1 with 6 atoms in the primitive cell, and ended within 0.03 Å of the higher symmetry of space group Cmcm.", "The crystal lies 49 meV per atom above another structure of this formula, one from the Materials Project in space group P6_3/mmc.", "The ground state's bands, in r²SCAN+rVV10, touch or overlap only slightly, and that functional can close a real gap."]}, "run_times": {"this_property": ["r²SCAN+rVV10 single point with band energies (6 atoms, 300 k-points, bands at 83 k-points): 18 s on 4 vCPUs (AMD EPYC).", "r²SCAN+rVV10 single point with band energies, 15 runs (6 atoms, 300 k-points): from 8 s (bands at 320 k-points) to 35 s (bands at 2,205 k-points) on 16 vCPUs (AMD EPYC), summing to 4.4 min.", "BoltzTraP2, band interpolation and Boltzmann transport, 4 runs (6 atoms, 2 bands): from 3 s (83 irreducible k-points) to 9 s (1,452 irreducible k-points) on 4 vCPUs, summing to 20 s.", "BoltzTraP2, band interpolation and Boltzmann transport, 2 runs (6 atoms, 2 bands): 78 s (3,954 irreducible k-points) and 8.0 min (11,025 irreducible k-points) on 32 vCPUs (AMD EPYC).", "Together these used 6.2 vCPU-hours."]}}